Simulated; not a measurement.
{"material": "NiAl(110) on Al-ended Ti₂AlC(0001) (211 MAX structure)", "family": "metal films on conducting carbides and nitrides", "design": {"metal": "NiAl(110)", "substrate": "Ti2AlC(0001):Al"}, "interface": "NiAl(110) on Al-ended Ti₂AlC(0001) (211 MAX structure)", "metal_structure": "caesium chloride", "model": "A clean film on a clean face, at 0 K. It is strained to a common cell with at least six of its atoms to a layer, and never to a smaller one or a multiple of that, even where the two lattices match, so it usually meets the face at many different sites. The work of adhesion is the work to part them, or twice the metal's surface energy if that is less. The contact angle follows from it by the Young–Dupré equation.", "method": "r²SCAN+rVV10 with PAW at 450 eV, in the DFT code. The learned potential PET-MAD searched for the face's reconstruction and the film's placing, and DFT relaxed the lowest that it found, with the ceramic's lower half held and the film's outer layers rigid. There is no dipole correction. Each material's crystal and surface energy, and an insulator's band edges, were calculated once beforehand, and aren't among this design's timed runs.", "check_against_measurements": {"summary": "The work of adhesion was compared with published wetting, mostly read at second hand (Samsonov 1980, Xiao 1996, Nicholas 1998, Frage 2002, and others). Nearly all is of liquid drops, whose works were divided by 0.78, the median ratio of the liquids' measured tensions to the calculated surface energies. Only six pairs on these crystals were scored, too few for a verdict. Changes between Ag, Cu, Co and Ni on TiN were 0.89 J/m² off, against 1.68 for predicting none. The one change of substrate was 2.7 J/m² off, against a single doubtful angle for Co on ZrN, so the least change is supported only for a change of metal. On TiN and TiC, Ag, Cu, Co and Sn came out 0.5 to 1.2 J/m² too high. Pairs that reacted in the laboratory or were disputed were left out, though some are allowed here, such as Co on TiC. The angle was not scored, and the height is unchecked. Those six are all on the rock salt structure. Two that were found later, Cu on Mo₂C and Ag on Ti₂SnC, were missed by 0.1 and 0.2 J/m². The second was calculated to wet fully, so its value is just twice silver's surface energy. The other structures are unchecked, as are films of Sb, Bi and compounds.", "properties": {"work of adhesion": {"bar": "missed, with an error in a change of 1.30 J/m² where at most 0.45 was allowed, on 4 independent changes where 8 were needed", "least_change_taken_as_resolved": "1.5 J/m²"}}}, "warnings": ["This face's ending names its highest atoms, or an ionic crystal's highest cation, which needn't make up its whole outer plane.", "The film is perfectly ordered, and none of its elements is let gather at a face. Its contact angle is only formal."], "work_of_adhesion_J_per_m2": 2.85, "work_to_part_J_per_m2": 2.85, "work_to_part_before_sides_relax_J_per_m2": 3.44, "work_to_part_by_PET_MAD_J_per_m2": 2.48, "contact_angle_degrees": 65, "metal_surface_energy_J_per_m2": 2.0, "ceramic_surface_energy_mean_of_both_faces_J_per_m2": 2.33, "first_layer_above_highest_ceramic_atom_angstrom": 2.08, "first_layer_to_nearest_ceramic_atom": {"Al–Al": {"least_angstrom": 2.56, "mean_angstrom": 2.68}, "Al–Ti": {"least_angstrom": 4.49, "mean_angstrom": 4.68}, "Al–C": {"least_angstrom": 5.7, "mean_angstrom": 5.81}, "Ni–Al": {"least_angstrom": 2.39, "mean_angstrom": 2.45}, "Ni–Ti": {"least_angstrom": 4.18, "mean_angstrom": 4.5}, "Ni–C": {"least_angstrom": 5.36, "mean_angstrom": 5.62}}, "in_the_top_angstrom_of_a_cell_of_the_bare_face": "1 Al", "area_angstrom2": 88.6, "film_principal_strains": [0.0113, -0.0516], "angle_as_laid_between_film_shortest_in_plane_bond_and_face_shortest_repeat_degrees": 7.6, "k_mesh": [3, 3, 1], "crystals": ["Ti₂AlC is indexed in P63/mmc, with a = 3.049 Å, c = 13.687 Å, as DFT relaxed it. It started from the Materials Project's entry mp-12990, which PET-MAD relaxed first.", "NiAl is indexed in Pm-3m, with a = 2.857 Å, as DFT relaxed it. It started from the Crystallography Open Database's entry 9008802, which PET-MAD relaxed first."], "structure_relaxed_by_PET_MAD": {"cell_angstrom": [[7.624, -2.641, 0.0], [3.049, 10.563, 0.0], [0.0, 0.0, 30.782]], "elements": ["Al", "Al", "Al", "Al", "Al", "Al", "Al", "Al", "Al", "Al", "Al", "Ti", "Ti", "Ti", "Ti", "Ti", "Ti", "Ti", "Ti", "Ti", "Ti", "Ti", "C", "C", "C", "C", "C", "C", "C", "C", "C", "C", "C", "Ti", "Ti", "Ti", "Ti", "Ti", "Ti", "Ti", "Ti", "Ti", "Ti", "Ti", "Al", "Al", "Al", "Al", "Al", "Al", "Al", "Al", "Al", "Al", "Al", "Ti", "Ti", "Ti", "Ti", "Ti", "Ti", "Ti", "Ti", "Ti", "Ti", "Ti", "C", "C", "C", "C", "C", "C", "C", "C", "C", "C", "C", "Ti", "Ti", "Ti", "Ti", "Ti", "Ti", "Ti", "Ti", "Ti", "Ti", "Ti", "Al", "Al", "Al", "Al", "Al", "Al", "Al", "Al", "Ni", "Ni", "Ni", "Ni", "Ni", "Ni", "Ni", "Ni", "Al", "Al", "Al", "Al", "Al", "Al", "Al", "Al", "Ni", "Ni", "Ni", "Ni", "Ni", "Ni", "Ni", "Ni", "Al", "Al", "Al", "Al", "Al", "Al", "Al", "Al", "Ni", "Ni", "Ni", "Ni", "Ni", "Ni", "Ni", "Ni", "Al", "Al", "Al", "Al", "Al", "Al", "Al", "Al", "Ni", "Ni", "Ni", "Ni", "Ni", "Ni", "Ni", "Ni"], "positions_angstrom": [[9.337, 3.838, 17.017], [5.28, 5.724, 16.889], [7.543, 0.842, 16.808], [2.698, 3.905, 16.921], [5.528, 3.015, 17.023], [6.094, -1.785, 16.826], [1.342, 1.066, 16.917], [4.445, 0.521, 16.96], [7.89, 6.254, 16.823], [3.127, 9.048, 16.997], [6.217, 8.56, 16.844], [3.087, 7.05, 14.663], [6.139, 7.012, 14.596], [1.49, 4.433, 14.607], [4.547, 4.375, 14.644], [7.594, 4.41, 14.699], [7.604, -0.874, 14.6], [3.05, 1.777, 14.693], [6.071, 1.721, 14.625], [9.176, 7.061, 14.605], [4.602, 9.69, 14.66], [4.58, -0.919, 14.591], [4.585, 7.921, 13.499], [7.638, 7.906, 13.437], [3.045, 5.295, 13.499], [6.099, 5.26, 13.477], [9.155, 5.268, 13.517], [1.525, 2.647, 13.49], [4.557, 2.629, 13.492], [7.599, 2.653, 13.503], [7.644, -2.645, 13.468], [3.05, 0.007, 13.499], [6.089, -0.01, 13.449], [9.141, 3.529, 12.351], [4.574, 6.156, 12.34], [7.621, 0.887, 12.324], [3.041, 3.525, 12.342], [6.088, 3.514, 12.345], [6.108, -1.77, 12.303], [1.536, 0.884, 12.338], [4.558, 0.881, 12.33], [7.634, 6.136, 12.329], [3.058, 8.791, 12.341], [6.094, 8.801, 12.325], [3.049, 7.042, 10.059], [6.099, 7.042, 10.059], [1.525, 4.401, 10.059], [4.574, 4.401, 10.059], [7.624, 4.401, 10.059], [7.624, -0.88, 10.059], [3.049, 1.761, 10.059], [6.099, 1.761, 10.059], [9.148, 7.042, 10.059], [4.574, 9.683, 10.059], [4.574, -0.88, 10.059], [9.148, 3.52, 7.792], [4.573, 6.161, 7.792], [7.623, 0.88, 7.792], [3.049, 3.52, 7.792], [6.098, 3.52, 7.792], [6.098, -1.761, 7.792], [1.524, 0.88, 7.792], [4.573, 0.88, 7.792], [7.623, 6.161, 7.792], [3.049, 8.802, 7.792], [6.098, 8.802, 7.792], [4.574, 7.922, 6.618], [7.623, 7.922, 6.618], [3.049, 5.281, 6.618], [6.098, 5.281, 6.618], [9.148, 5.281, 6.618], [1.524, 2.641, 6.618], [4.574, 2.641, 6.618], [7.623, 2.641, 6.618], [10.672, 7.922, 6.618], [3.049, -0.0, 6.618], [6.098, -0.0, 6.618], [3.049, 7.042, 5.5], [6.098, 7.042, 5.5], [1.524, 4.401, 5.5], [4.574, 4.401, 5.5], [7.623, 4.401, 5.5], [7.623, -0.88, 5.5], [3.049, 1.761, 5.5], [6.098, 1.761, 5.5], [9.148, 7.042, 5.5], [4.574, 9.683, 5.5], [4.574, -0.88, 5.5], [2.752, 0.815, 19.191], [6.577, -0.455, 19.172], [3.521, 3.428, 19.3], [7.299, 2.198, 19.165], [4.194, 6.15, 19.244], [8.002, 4.8, 19.162], [4.973, 8.787, 19.191], [8.807, 7.399, 19.173], [4.31, -1.16, 18.847], [0.422, 0.175, 19.019], [5.039, 1.507, 19.124], [1.246, 2.84, 18.82], [5.726, 4.198, 19.128], [1.968, 5.395, 19.139], [6.466, 6.819, 18.796], [2.676, 8.043, 19.143], [4.63, 0.142, 21.165], [0.817, 1.504, 21.144], [5.397, 2.818, 21.215], [1.57, 4.105, 21.186], [6.152, 5.489, 21.177], [2.331, 6.764, 21.218], [6.914, 8.096, 21.121], [3.096, 9.427, 21.183], [2.328, -0.483, 21.239], [6.157, -1.815, 21.19], [3.115, 2.103, 21.253], [6.892, 0.841, 21.221], [3.866, 4.799, 21.236], [7.672, 3.481, 21.212], [4.622, 7.474, 21.237], [8.452, 6.108, 21.226], [2.729, 0.829, 23.261], [6.54, -0.491, 23.261], [3.491, 3.47, 23.261], [7.303, 2.15, 23.261], [4.254, 6.111, 23.261], [8.065, 4.791, 23.261], [5.016, 8.752, 23.261], [8.828, 7.432, 23.261], [4.254, -1.151, 23.261], [0.442, 0.169, 23.261], [5.016, 1.49, 23.261], [1.204, 2.81, 23.261], [5.778, 4.13, 23.261], [1.966, 5.451, 23.261], [6.541, 6.771, 23.261], [2.729, 8.092, 23.261], [4.635, 0.169, 25.282], [0.823, 1.49, 25.282], [5.397, 2.81, 25.282], [1.585, 4.13, 25.282], [6.159, 5.451, 25.282], [2.348, 6.771, 25.282], [6.922, 8.092, 25.282], [3.11, 9.412, 25.282], [2.348, -0.491, 25.282], [6.159, -1.812, 25.282], [3.11, 2.15, 25.282], [6.922, 0.829, 25.282], [3.872, 4.791, 25.282], [7.684, 3.47, 25.282], [4.635, 7.432, 25.282], [8.446, 6.111, 25.282]]}, "structure_relaxed_by_DFT": {"cell_angstrom": [[7.624, -2.641, 0.0], [3.049, 10.563, 0.0], [0.0, 0.0, 30.782]], "elements": ["Al", "Al", "Al", "Al", "Al", "Al", "Al", "Al", "Al", "Al", "Al", "Ti", "Ti", "Ti", "Ti", "Ti", "Ti", "Ti", "Ti", "Ti", "Ti", "Ti", "C", "C", "C", "C", "C", "C", "C", "C", "C", "C", "C", "Ti", "Ti", "Ti", "Ti", "Ti", "Ti", "Ti", "Ti", "Ti", "Ti", "Ti", "Al", "Al", "Al", "Al", "Al", "Al", "Al", "Al", "Al", "Al", "Al", "Ti", "Ti", "Ti", "Ti", "Ti", "Ti", "Ti", "Ti", "Ti", "Ti", "Ti", "C", "C", "C", "C", "C", "C", "C", "C", "C", "C", "C", "Ti", "Ti", "Ti", "Ti", "Ti", "Ti", "Ti", "Ti", "Ti", "Ti", "Ti", "Al", "Al", "Al", "Al", "Al", "Al", "Al", "Al", "Ni", "Ni", "Ni", "Ni", "Ni", "Ni", "Ni", "Ni", "Al", "Al", "Al", "Al", "Al", "Al", "Al", "Al", "Ni", "Ni", "Ni", "Ni", "Ni", "Ni", "Ni", "Ni", "Al", "Al", "Al", "Al", "Al", "Al", "Al", "Al", "Ni", "Ni", "Ni", "Ni", "Ni", "Ni", "Ni", "Ni", "Al", "Al", "Al", "Al", "Al", "Al", "Al", "Al", "Ni", "Ni", "Ni", "Ni", "Ni", "Ni", "Ni", "Ni"], "positions_angstrom": [[9.389, 3.828, 16.993], [5.222, 5.768, 16.881], [7.551, 0.865, 16.801], [2.688, 3.825, 16.915], [5.585, 3.046, 17.004], [6.095, -1.771, 16.817], [1.347, 1.087, 16.907], [4.414, 0.559, 16.93], [7.873, 6.241, 16.814], [3.128, 9.068, 16.978], [6.199, 8.581, 16.828], [3.089, 7.061, 14.654], [6.13, 7.025, 14.589], [1.494, 4.434, 14.608], [4.559, 4.38, 14.641], [7.599, 4.4, 14.676], [7.602, -0.875, 14.593], [3.046, 1.773, 14.667], [6.07, 1.728, 14.616], [9.17, 7.063, 14.6], [4.596, 9.702, 14.641], [4.581, -0.908, 14.585], [4.59, 7.93, 13.494], [7.636, 7.91, 13.438], [3.05, 5.296, 13.504], [6.098, 5.261, 13.48], [9.154, 5.271, 13.519], [1.523, 2.652, 13.487], [4.558, 2.635, 13.487], [7.598, 2.652, 13.5], [7.64, -2.64, 13.467], [3.05, 0.01, 13.489], [6.088, -0.004, 13.447], [9.143, 3.532, 12.355], [4.574, 6.159, 12.345], [7.62, 0.89, 12.327], [3.042, 3.528, 12.347], [6.09, 3.516, 12.343], [6.108, -1.765, 12.305], [1.533, 0.89, 12.339], [4.559, 0.883, 12.329], [7.636, 6.138, 12.332], [3.057, 8.793, 12.342], [6.097, 8.805, 12.326], [3.049, 7.042, 10.059], [6.099, 7.042, 10.059], [1.525, 4.401, 10.059], [4.574, 4.401, 10.059], [7.624, 4.401, 10.059], [7.624, -0.88, 10.059], [3.049, 1.761, 10.059], [6.099, 1.761, 10.059], [9.148, 7.042, 10.059], [4.574, 9.683, 10.059], [4.574, -0.88, 10.059], [9.148, 3.52, 7.792], [4.573, 6.161, 7.792], [7.623, 0.88, 7.792], [3.049, 3.52, 7.792], [6.098, 3.52, 7.792], [6.098, -1.761, 7.792], [1.524, 0.88, 7.792], [4.573, 0.88, 7.792], [7.623, 6.161, 7.792], [3.049, 8.802, 7.792], [6.098, 8.802, 7.792], [4.574, 7.922, 6.618], [7.623, 7.922, 6.618], [3.049, 5.281, 6.618], [6.098, 5.281, 6.618], [9.148, 5.281, 6.618], [1.524, 2.641, 6.618], [4.574, 2.641, 6.618], [7.623, 2.641, 6.618], [10.672, 7.922, 6.618], [3.049, -0.0, 6.618], [6.098, -0.0, 6.618], [3.049, 7.042, 5.5], [6.098, 7.042, 5.5], [1.524, 4.401, 5.5], [4.574, 4.401, 5.5], [7.623, 4.401, 5.5], [7.623, -0.88, 5.5], [3.049, 1.761, 5.5], [6.098, 1.761, 5.5], [9.148, 7.042, 5.5], [4.574, 9.683, 5.5], [4.574, -0.88, 5.5], [2.75, 0.817, 19.178], [6.582, -0.456, 19.167], [3.521, 3.421, 19.3], [7.306, 2.196, 19.173], [4.197, 6.149, 19.248], [8.0, 4.794, 19.131], [4.98, 8.786, 19.18], [8.796, 7.391, 19.157], [4.322, -1.144, 18.799], [0.409, 0.168, 19.002], [5.052, 1.508, 19.107], [1.245, 2.845, 18.834], [5.724, 4.189, 19.132], [1.977, 5.378, 19.103], [6.456, 6.822, 18.75], [2.681, 8.031, 19.133], [4.625, 0.134, 21.13], [0.81, 1.508, 21.116], [5.394, 2.817, 21.192], [1.566, 4.106, 21.162], [6.154, 5.498, 21.147], [2.326, 6.754, 21.186], [6.91, 8.095, 21.081], [3.09, 9.426, 21.152], [2.317, -0.48, 21.233], [6.156, -1.824, 21.175], [3.112, 2.096, 21.251], [6.877, 0.851, 21.201], [3.875, 4.793, 21.226], [7.667, 3.488, 21.202], [4.605, 7.483, 21.223], [8.457, 6.094, 21.217], [2.724, 0.83, 23.24], [6.536, -0.491, 23.24], [3.487, 3.47, 23.24], [7.298, 2.15, 23.24], [4.249, 6.111, 23.24], [8.061, 4.791, 23.24], [5.011, 8.752, 23.24], [8.823, 7.432, 23.24], [4.249, -1.151, 23.24], [0.437, 0.169, 23.24], [5.012, 1.49, 23.24], [1.2, 2.81, 23.24], [5.774, 4.131, 23.24], [1.962, 5.451, 23.24], [6.536, 6.771, 23.24], [2.724, 8.092, 23.24], [4.63, 0.169, 25.26], [0.818, 1.49, 25.26], [5.393, 2.81, 25.26], [1.581, 4.131, 25.26], [6.155, 5.451, 25.26], [2.343, 6.771, 25.26], [6.917, 8.092, 25.26], [3.106, 9.412, 25.26], [2.343, -0.491, 25.26], [6.155, -1.811, 25.26], [3.106, 2.15, 25.26], [6.917, 0.83, 25.26], [3.868, 4.791, 25.26], [7.68, 3.47, 25.26], [4.63, 7.432, 25.26], [8.442, 6.111, 25.26]]}, "run_times": ["search of a film's placings with PET-MAD (152 atoms): 120 s on 16 vCPUs (AMD EPYC).", "r²SCAN+rVV10 relaxation of a slab, 5 runs (64 to 152 atoms): 46 to 461 s each on 16 vCPUs (AMD EPYC, Intel Xeon)."]}